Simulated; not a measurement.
{"material": "amorphous SiO₂/largely crystalline HfO₂ with an oxide layer of 75% Ti and 25% Hg", "family": "dipole layers between amorphous silica and largely crystalline hafnia", "design": {"dopant": "Ti", "codopant": "Hg", "share": 25}, "added_cations_1e14_per_cm2": {"Hg": 1.81, "Ti": 5.44}, "method": "Learned potentials made this structure. NEP89 quenched the two films, and PET-MAD relaxed them, and then, with every mass set to 25 u, melted the middle of the stack at 5000 K, held it at 3200 K for 4.5 ps, cooled it to 1400 K in 9 ps and then to 100 K, and relaxed it. r²SCAN at 500 eV (PAW, Γ point, dipole correction) then relaxed it for up to 12 steps, towards 0.12 eV/Å. Atoms tagged 0 stayed where the potentials put them, and those tagged 2 moved as one body. The undoped stacks' and crystalline oxides' values were calculated beforehand in the DFT code, with the same PAW files. A threshold shift is the vacuum step of a blank, which is the same stack with a layer of HfO₂, less this stack's.", "check_against_measurements": "This method missed its check: for six elements, differences between mean shifts were 0.32 V off, where 0.25 was allowed and predicting no change gives 0.44. That supports a large change's direction, and not its size. The other quantities are unchecked. No measured shift was compared for Hg. Measured with Ti alone, in other stacks: about +0.25 V for 1 nm of its oxide (Maeng et al., Applied Physics Letters 96, 082905, 2010).", "limits": "There is no silicon channel, gate metal or fixed charge, and the layer was put at the interface by hand. The potentials have no explicit long-range electrostatics. PET-MAD's energies favour large dipoles more than r²SCAN's do, so it probably exaggerates differences between layers. The slab's free faces can set its gap. The melt's height is fixed by an assumed volume for each oxide, which the added thickness mostly repeats.", "note": "This is one small glass. Its step scatters from glass to glass by 0.6 to 1.2 V, depending on the layer, so only the mean of many is a prediction. A state's shares are as the DFT code divides it among the atoms, and another division would give other shares.", "zero_of_the_shifts": "The blank only adds HfO₂ to HfO₂, which should shift nothing, yet its vacuum step lies 0.26 ± 0.05 V from that of the stack with no layer, for an unknown cause. So the zero of these shifts is unsure by about that much, and those from the blank were mostly more negative than the measured ones.", "threshold_shift_of_all_cells_V": {"mean": -0.39, "standard_error": 0.068, "cells": 112, "mean_from_the_stack_with_no_layer": -0.12}, "r2SCAN": {"vacuum_step_hafnia_less_silica_eV": -0.435, "slab_gap_eV": 1.79, "highest_filled_state_shares": {"O": 0.94, "Si": 0.0, "Hf": 0.04, "Ti": 0.01, "Hg": 0.0}, "lowest_empty_state_shares": {"O": 0.37, "Si": 0.0, "Hf": 0.03, "Ti": 0.2, "Hg": 0.4}, "threshold_shift_V": -0.332, "largest_force_left_eV_per_angstrom": 1.603, "dopants": {"Hg": {"effective_coordination_number": 2.13, "oxygen_bond_angstrom": 2.034, "share_of_its_oxygens_on_Si": 0.0, "share_of_its_oxygens_on_Hf": 0.5}, "Ti": {"effective_coordination_number": 4.43, "oxygen_bond_angstrom": 1.855, "share_of_its_oxygens_on_Si": 0.35, "share_of_its_oxygens_on_Hf": 0.48}}, "Si_O_Si_bridges": 43, "oxygens_on_one_Si": 10, "O_O_bonds": 0}, "structure_from_the_learned_potentials": {"cell_angstrom": [10.5, 10.5, 29.0], "elements": "O Si Si O O Si Si O O Si O O O O O O Si Si O O O O O Si O O O O O Si O O Si Si Si O O O O O Si O Si O O Si O Si O O O O O O Si Si Si O Si O Si O O O O O Si Si Si O O O O O Hf O O O O O Hf O Hf O Hf O O O O Hf O O O O O Hf O Hf Hf O Hf O O Hf Hf O O O O Hf O O Hf O O Hf Hf O Hf Hf O Hf Hf O O O Hf O O O O Hf O Hf O O Hf Hf O O O O O O O O O O O O Ti O Hg Ti O Ti Ti Hg Ti O O O O O Ti O", "tags": "1000100101101101111100110000111110100111001011001001100111001011001001112222122121212212112222211222212112121122122112121111112121122112221111111111111111111111111111", "positions_angstrom": [[1.646, 3.258, 10.687], [0.858, 0.258, 6.558], [0.683, 7.931, 6.21], [0.767, 7.976, 7.84], [9.584, 1.45, 16.332], [5.648, 7.048, 6.464], [1.409, 3.101, 6.623], [3.305, 7.802, 15.12], [6.904, 7.275, 5.412], [3.68, 1.016, 11.476], [10.12, 0.121, 12.067], [8.52, 2.298, 8.085], [5.106, 0.226, 11.523], [3.687, 8.138, 11.966], [2.857, 6.079, 7.93], [2.531, 10.462, 11.886], [10.362, 9.449, 13.181], [6.357, 0.126, 10.529], [8.988, 6.888, 11.515], [1.901, 8.69, 10.085], [10.346, 3.455, 6.364], [1.143, 9.414, 5.676], [3.605, 2.151, 12.612], [9.241, 0.245, 10.738], [4.306, 6.373, 5.808], [8.108, 4.556, 6.864], [7.948, 8.412, 7.497], [8.141, 2.042, 5.612], [7.763, 10.196, 11.185], [7.706, 2.534, 9.46], [8.538, 4.33, 11.315], [2.249, 5.815, 10.586], [3.759, 6.236, 14.884], [8.178, 8.204, 5.876], [4.749, 6.901, 11.99], [1.36, 10.481, 8.081], [1.685, 6.778, 5.682], [3.402, 1.542, 9.945], [6.123, 9.47, 9.421], [1.067, 8.485, 12.638], [8.206, 0.493, 6.166], [6.148, 6.028, 7.612], [9.436, 4.175, 12.716], [6.993, 0.261, 7.26], [0.454, 4.706, 12.385], [2.301, 8.878, 11.662], [1.627, 2.932, 8.21], [8.802, 3.104, 6.689], [9.987, 9.767, 9.631], [5.395, 8.51, 7.194], [6.852, 3.969, 9.115], [8.93, 1.818, 10.384], [4.297, 6.026, 13.308], [9.749, 0.4, 6.68], [2.838, 5.842, 6.336], [2.646, 2.891, 9.475], [9.014, 5.693, 10.468], [6.312, 7.282, 12.274], [6.639, 9.308, 7.929], [1.596, 1.596, 5.99], [1.084, 4.752, 10.911], [2.412, 4.269, 6.05], [4.649, 6.307, 10.404], [6.456, 1.582, 9.82], [9.667, 7.594, 5.686], [8.064, 9.692, 5.171], [3.442, 5.657, 9.48], [0.899, 9.18, 8.931], [7.376, 5.182, 8.181], [8.222, 6.132, 9.142], [9.45, 2.735, 13.398], [3.752, 4.066, 9.274], [4.567, 6.588, 22.018], [4.237, 8.337, 23.829], [3.088, 10.087, 23.403], [7.046, 4.838, 23.782], [7.924, 5.659, 17.261], [9.49, 8.34, 23.826], [7.088, 10.091, 21.823], [0.639, 1.357, 20.152], [0.425, 1.338, 22.296], [9.017, 8.599, 13.504], [5.681, 4.837, 22.304], [3.215, 8.454, 20.053], [3.091, 3.087, 23.4], [1.794, 4.843, 23.779], [4.837, 5.76, 16.029], [7.094, 6.582, 21.821], [5.679, 8.919, 15.563], [6.935, 10.017, 19.685], [4.564, 3.088, 22.01], [4.563, 10.09, 22.018], [9.816, 6.591, 22.013], [1.792, 1.338, 23.769], [9.489, 4.843, 23.829], [2.13, 10.152, 19.609], [3.482, 0.3, 14.942], [8.344, 6.588, 23.406], [5.679, 1.34, 22.308], [9.487, 1.333, 23.824], [8.343, 3.089, 23.411], [2.368, 5.429, 15.048], [1.839, 3.092, 21.816], [2.195, 3.093, 19.63], [1.691, 4.26, 16.438], [7.095, 3.088, 21.825], [6.211, 1.366, 20.154], [9.815, 3.092, 22.021], [3.262, 4.858, 19.974], [10.074, 1.394, 18.289], [9.809, 10.088, 22.008], [7.048, 8.337, 23.775], [9.818, 4.775, 18.468], [1.839, 10.085, 21.816], [1.843, 6.587, 21.816], [7.032, 3.204, 19.621], [7.493, 6.551, 19.772], [4.234, 1.342, 23.828], [6.905, 7.664, 16.631], [3.091, 6.587, 23.404], [0.659, 4.792, 20.173], [4.658, 5.02, 18.36], [1.989, 6.491, 19.638], [3.505, 6.764, 18.267], [8.721, 2.859, 18.59], [0.701, 10.112, 18.142], [0.43, 4.842, 22.302], [1.18, 5.721, 17.885], [1.796, 8.34, 23.773], [5.77, 8.345, 20.289], [7.659, 3.525, 15.414], [8.342, 10.087, 23.405], [7.045, 1.342, 23.784], [9.692, 8.704, 18.66], [8.257, 8.448, 20.071], [4.236, 4.833, 23.823], [0.429, 8.341, 22.298], [5.677, 8.339, 22.304], [5.882, 4.928, 20.15], [8.618, 8.474, 16.994], [3.149, 3.762, 17.761], [0.793, 3.053, 18.108], [3.153, 1.349, 19.576], [7.469, 6.77, 14.907], [3.484, 9.453, 17.692], [5.898, 3.469, 18.035], [10.103, 4.537, 16.276], [8.378, 4.779, 20.012], [8.838, 5.352, 13.658], [3.735, 3.092, 15.312], [8.446, 5.077, 15.621], [1.282, 2.504, 15.027], [5.703, 3.353, 15.52], [4.545, 8.247, 18.775], [9.445, 6.704, 18.911], [10.175, 1.599, 14.719], [3.963, 9.3, 15.866], [7.165, 0.53, 14.579], [7.996, 7.124, 13.108], [0.718, 8.296, 20.087], [5.984, 6.793, 18.311], [10.436, 5.202, 9.86], [8.679, 0.083, 18.899], [6.071, 9.311, 18.046], [2.954, 1.893, 14.337], [0.264, 10.377, 14.442]]}, "structure_after_r2SCAN": {"cell_angstrom": [10.5, 10.5, 29.0], "elements": "O Si Si O O Si Si O O Si O O O O O O Si Si O O O O O Si O O O O O Si O O Si Si Si O O O O O Si O Si O O Si O Si O O O O O O Si Si Si O Si O Si O O O O O Si Si Si O O O O O Hf O O O O O Hf O Hf O Hf O O O O Hf O O O O O Hf O Hf Hf O Hf O O Hf Hf O O O O Hf O O Hf O O Hf Hf O Hf Hf O Hf Hf O O O Hf O O O O Hf O Hf O O Hf Hf O O O O O O O O O O O O Ti O Hg Ti O Ti Ti Hg Ti O O O O O Ti O", "tags": "1000100101101101111100110000111110100111001011001001100111001011001001112222122121212212112222211222212112121122122112121111112121122112221111111111111111111111111111", "positions_angstrom": [[1.613, 3.374, 10.671], [0.858, 0.258, 6.558], [0.683, 7.931, 6.21], [0.767, 7.976, 7.84], [9.265, 1.996, 16.088], [5.648, 7.048, 6.464], [1.409, 3.101, 6.623], [3.772, 8.286, 14.524], [6.904, 7.275, 5.412], [3.774, 1.178, 11.402], [10.247, 0.384, 11.93], [8.52, 2.298, 8.085], [5.182, 0.364, 11.56], [3.734, 8.274, 11.832], [2.857, 6.079, 7.93], [2.632, 10.639, 11.863], [10.455, 9.808, 13.12], [6.399, 0.148, 10.52], [9.051, 7.21, 11.35], [1.86, 8.747, 10.13], [10.346, 3.455, 6.364], [1.143, 9.414, 5.676], [3.722, 2.478, 12.381], [9.27, 0.365, 10.646], [4.306, 6.373, 5.808], [8.108, 4.556, 6.864], [7.948, 8.412, 7.497], [8.141, 2.042, 5.612], [7.825, 10.274, 11.186], [7.677, 2.55, 9.414], [8.56, 4.637, 11.255], [2.363, 5.887, 10.634], [3.887, 6.644, 14.605], [8.178, 8.204, 5.876], [4.829, 7.078, 11.794], [1.36, 10.481, 8.081], [1.685, 6.778, 5.682], [3.415, 1.613, 9.878], [6.152, 9.47, 9.445], [1.158, 8.772, 12.736], [8.206, 0.493, 6.166], [6.148, 6.028, 7.612], [9.388, 4.519, 12.648], [6.993, 0.261, 7.26], [0.462, 4.88, 12.386], [2.352, 9.062, 11.642], [1.627, 2.932, 8.21], [8.802, 3.104, 6.689], [9.969, 9.812, 9.598], [5.395, 8.51, 7.194], [6.852, 3.969, 9.115], [8.886, 1.948, 10.405], [4.476, 6.151, 13.128], [9.749, 0.4, 6.68], [2.838, 5.842, 6.336], [2.636, 2.968, 9.464], [9.076, 5.941, 10.364], [6.356, 7.617, 12.093], [6.639, 9.308, 7.929], [1.596, 1.596, 5.99], [1.126, 4.894, 10.899], [2.412, 4.269, 6.05], [4.737, 6.418, 10.271], [6.454, 1.559, 9.736], [9.667, 7.594, 5.686], [8.064, 9.692, 5.171], [3.484, 5.715, 9.44], [0.899, 9.18, 8.931], [7.376, 5.182, 8.181], [8.225, 6.204, 9.059], [9.273, 3.076, 13.375], [3.762, 4.12, 9.299], [4.36, 7.502, 21.855], [4.03, 9.252, 23.666], [2.881, 11.002, 23.24], [6.839, 5.752, 23.62], [7.962, 6.475, 17.09], [9.283, 9.255, 23.663], [6.882, 11.006, 21.66], [0.375, 2.28, 19.978], [0.218, 2.252, 22.134], [9.061, 9.016, 13.418], [5.474, 5.752, 22.141], [3.082, 9.572, 19.532], [2.884, 4.002, 23.238], [1.587, 5.758, 23.616], [4.824, 6.243, 15.9], [6.887, 7.496, 21.658], [6.105, 9.947, 15.16], [6.802, 10.902, 19.548], [4.358, 4.002, 21.847], [4.356, 11.005, 21.855], [9.609, 7.506, 21.85], [1.585, 2.252, 23.606], [9.282, 5.758, 23.666], [1.874, 11.142, 19.572], [3.271, 0.852, 14.514], [8.137, 7.503, 23.243], [5.472, 2.254, 22.145], [9.28, 2.248, 23.662], [8.136, 4.003, 23.248], [2.398, 6.041, 14.843], [1.632, 4.006, 21.654], [2.006, 4.013, 19.512], [1.585, 5.03, 16.292], [6.888, 4.003, 21.662], [6.086, 2.263, 19.972], [9.608, 4.006, 21.858], [3.104, 5.743, 19.794], [9.916, 2.27, 18.129], [9.602, 11.002, 21.845], [6.841, 9.252, 23.612], [9.668, 5.655, 18.284], [1.632, 11.0, 21.653], [1.636, 7.502, 21.653], [6.9, 4.093, 19.479], [7.337, 7.447, 19.667], [4.027, 2.257, 23.666], [7.014, 8.374, 16.416], [2.884, 7.501, 23.241], [0.502, 5.7, 19.979], [4.558, 5.862, 18.13], [1.856, 7.35, 19.43], [3.434, 7.61, 18.113], [8.595, 3.733, 18.434], [0.583, 11.013, 17.997], [0.223, 5.756, 22.139], [1.069, 6.555, 17.691], [1.589, 9.254, 23.61], [5.578, 9.227, 20.064], [7.617, 4.11, 15.446], [8.136, 11.002, 23.242], [6.838, 2.257, 23.621], [9.568, 9.583, 18.518], [8.115, 9.342, 19.911], [4.029, 5.748, 23.661], [0.222, 9.256, 22.135], [5.47, 9.254, 22.142], [5.723, 5.841, 19.942], [8.667, 9.272, 16.734], [3.028, 4.604, 17.605], [0.654, 3.896, 17.923], [2.948, 2.267, 19.431], [7.415, 7.33, 14.731], [3.819, 9.941, 16.842], [5.844, 4.349, 17.832], [10.028, 5.276, 16.065], [8.231, 5.679, 19.847], [8.788, 5.772, 13.516], [3.762, 3.528, 15.203], [8.366, 5.711, 15.444], [1.239, 3.096, 14.904], [5.685, 3.836, 15.42], [4.515, 9.121, 18.412], [9.31, 7.597, 18.761], [10.272, 2.095, 14.585], [4.228, 9.908, 15.137], [7.508, 0.825, 15.612], [8.036, 7.565, 12.864], [0.575, 9.163, 19.92], [5.944, 7.652, 18.024], [10.527, 5.457, 9.851], [8.522, 0.939, 18.665], [6.152, 10.135, 17.84], [2.937, 2.52, 14.044], [0.274, 10.85, 14.347]]}, "run_times": ["melt and quench of 2 cells with the learned potential PET-MAD, 64 runs (166 atoms): 3,304 to 5,383 s each on 4 vCPUs (AMD EPYC, Intel Xeon).", "r²SCAN relaxation, 123 runs (166 atoms): 114 to 1,283 s each on 16 vCPUs (AMD EPYC, Intel Xeon).", "HSE06 single point, 4 runs (166 atoms): 434 to 530 s each on 16 vCPUs (AMD EPYC)."]}